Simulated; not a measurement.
{"formula": "Ca2TeO5", "space_group": "C2/c", "property": "relaxed structure and formation energy", "method": {"name": "r²SCAN", "program": "dft", "known_error": "On oxides and halides in our tests, it missed measured formation enthalpies by 0.07 eV per atom and volumes by 1% on average. Its competing phases and elements may have used one too. Put on one zero, their energies agreed within 0.13 meV per atom in nine of ten, but about one magnetic run in fifty ended in another state."}, "notes": ["A learned potential took the relaxation's first steps, and DFT finished it. No distortion of lower symmetry was looked for, except any that an order of spins or orbitals brings, so the crystal may be unstable against one.", "The values with spin–orbit coupling rest on a further run, with no atom moved. All the others leave it out.", "The hull is built from a list of measured and predicted phases of these elements, in the same method. Most of those were relaxed by a learned potential and then loosely by DFT, which in a few left the potential's cell as it was.", "A label such as O1 counts that element's sites, in the structure's order.", "The formation energy is relative to fcc Ca, trigonal Te and O₂ molecules.", "The gap in r²SCAN is typically 20 to 30% too narrow, by our tests."], "values": {"formation_energy_eV_per_atom": -2.371, "energy_above_hull_meV_per_atom": 8, "cohesive_energy_eV_per_atom": 4.95, "band_gap_eV": 3.12, "gap_is_direct": false, "least_direct_gap_eV": 3.42, "density_g_per_cm3": 4.5, "volume_Å3_per_atom": 13.26, "magnetic_order": "none", "formation_energy_with_spin_orbit_eV_per_atom": -2.362, "band_gap_with_spin_orbit_eV": 3.13, "least_direct_gap_with_spin_orbit_eV": 3.43, "dimensions_of_bonding": 3, "is_polar": false, "nearest_neighbours_Å": {"Te–O": 1.88, "Ca–O": 2.28}, "neighbours": {"Ca": "7 O at 2.28 to 2.61 Å", "Te": "6 O (2 at 1.88, 2 at 1.92 and 2 at 1.99 Å) [TeO₆ octahedron, angles 84 to 96°]", "O1": "2 Te at 1.99 Å (140° apart) and 2 Ca at 2.61 Å", "O2": "1 Te at 1.88 Å and 3 Ca (1 at 2.30, 1 at 2.50 and 1 at 2.55 Å)", "O3": "1 Te at 1.92 Å and 3 Ca (1 at 2.28, 1 at 2.33 and 1 at 2.52 Å)"}, "shortest_distances_of_other_pairs_Å": {"Ca–Ca": 3.47}, "lowest_mixture_of_other_formulas": [{"formula": "Ca5Te3O14", "space_group": "Cmce", "share_of_atoms": 0.688, "formation_energy_eV_per_atom": -2.271, "structure_is_from": "the Materials Project"}, {"formula": "Ca3TeO6", "space_group": "P2_1/c", "share_of_atoms": 0.312, "formation_energy_eV_per_atom": -2.618, "structure_is_from": "the Materials Project"}], "energy_above_that_mixture_meV_per_atom": 8}, "structure": {"cell": {"a": 11.067, "b": 5.427, "c": 7.504, "beta": 109.69}, "sites": [["Ca", "8f", 0.173, 0.4729, 0.3352], ["Te", "4a", 0, 0, 0], ["O", "4e", 0, 0.1249, 0.25], ["O", "8f", 0.1311, 0.2331, 0.0279], ["O", "8f", 0.1338, 0.2392, 0.6007]], "relaxed_in": "r²SCAN", "before_relaxation": {"source": "a calculated one from the Alexandria database", "space_group": "C2/c", "cell": {"a": 11.193, "b": 5.484, "c": 7.6, "beta": 109.73}, "sites": [["Ca", "8f", 0.1732, 0.474, 0.3351], ["Te", "4a", 0, 0, 0], ["O", "4e", 0, 0.1287, 0.25], ["O", "8f", 0.1314, 0.2341, 0.0279], ["O", "8f", 0.1347, 0.2391, 0.6011]]}}, "notes_on_the_results": {"notes": ["Through its 7 O, Ca shares edges with 6 Ca and 3 Te, and corners with 1 Ca and 2 Te. Through its 6 O, Te shares edges with 6 Ca, and corners with 4 Ca and 2 Te (Te–O–Te 140°).", "Another structure of this formula, one built by analogy with a form of Ca₂UO₅, in space group P2_1/c, lies 6 meV per atom below the crystal. That structure has a formation energy of −2.377 eV per atom and 13.1 Å³ per atom, and is listed with 32 atoms in its primitive cell. On its own mesh of k-points, that structure's gap is 3.4 eV in r²SCAN.", "The relaxed crystal is itself among the listed phases, one from Alexandria.", "No moments survive from a start with parallel spins.", "The band gap is indirect, from the zone-boundary point k = (1, 0, 0) to Γ. The least direct gap lies at Γ. Here k is in the reciprocal axes of the conventional cell."]}, "run_times": {"relaxation_and_ground_state": ["The learned potential PET-MAD, first guess at the structure, which DFT may not use (16 atoms): 12 s on 4 vCPUs (AMD EPYC).", "r²SCAN single point, 2 runs (16 atoms): 10 s (30 k-points) and 13 s (50 k-points, spin-polarised) on 4 vCPUs (AMD EPYC).", "r²SCAN single point (16 atoms, 200 k-points): 15 s on 16 vCPUs (Intel Xeon).", "r²SCAN relaxation (16 atoms, 50 k-points, 5 steps): 7 s on 16 vCPUs (AMD EPYC).", "r²SCAN single point with band energies (16 atoms, 50 k-points, bands at 88 k-points): 10 s on 16 vCPUs (AMD EPYC).", "r²SCAN single point with band energies (16 atoms, 50 k-points, bands at 20 k-points): 12 s on 4 vCPUs (AMD EPYC).", "r²SCAN+SOC single point with band energies (16 atoms, 30 k-points, bands at 11 k-points): 11 s on 16 vCPUs (Intel Xeon).", "Together these used 15 vCPU-minutes."]}}